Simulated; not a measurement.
{"material": "amorphous Si₁₉Ga₁₅Se₆₆", "family": "selector and phase-change alloys", "design": {"base": "Se", "second": "Si", "second_percent": 19, "third": "Ga", "third_percent": 15, "fourth": null, "fourth_percent": 0}, "nominal_atomic_percent": {"Ga": 15.0, "Se": 66.0, "Si": 19.0}, "method": "One cell of this glass, which learned potentials quenched from the melt and DFT then relaxed. One cell's values scatter about the glass's. The melts were cooled under a load, which was chosen to bring six trial glasses near their measured densities. So fast a quench leaves more disorder than a real glass has, and the composition may really crystallise or unmix. VASP then calculated the cells in r²SCAN+rVV10 at one k-point, without spin. A cell counts as relaxed if no force is over 0.15 eV/Å. A learned potential proposes how the ions follow a strain or a field, and directions in which it slides are pinned. That can leave one cell's modulus a fifth too high. The moduli are Voigt's averages, an upper bound. Neighbours are counted within 0.4 Å of the sum of their covalent radii but not across four-membered rings, and their means are over the atoms. The mean bond length averages each kind of bond's median. The formation energy is from the elements' crystals and molecules, whose runs had their own cutoff and k-meshes, with no correction. The electrons' responses are plain r²SCAN's. The spectrum is of independent electrons on a finer mesh, with the empty bands raised by HSE06's shift. Tauc's line is fitted where α is 100,000 to 400,000 per cm. The index is at 1550 nm, from that spectrum alone. The index leaves out the defects' absorption, below the Tauc gap or under 0.25 eV in r²SCAN. A nearly gapless cell's index can be a fifth from the others'.", "check_against_measurements": {"summary": "Against measurements on chalcogenide films and glasses, this method's mean error, and its root-mean-square error in a change, were: density 3% low and 4% (32 cases, and 1 with no value); Young's modulus 14% low and 20% (32 cases); index 7% high and 11% (18 cases); dielectric constant κ 4% high and 24% (8 cases, and 2 with no value); Tauc gap 22% low and 29% (27 cases). Over amorphous materials of all sorts, they were 1% high and 2% for 50 bond lengths, and 1% high and 13% for 53 coordination numbers. Between like materials the Tauc gap did no better than predicting no change. There were too few cases to judge dielectric constant κ. No formation energy or thermal conductivity was compared.", "properties": {"density": {"bar": "met", "least_change_taken_as_resolved": "10%"}, "Young's modulus": {"bar": "missed, with an error in a change of 20%, against a bar of 13% and 44% for predicting no change", "least_change_taken_as_resolved": "22%"}, "refractive index": {"bar": "missed, with an error in a change of 11%, against a bar of 3.5% and 22% for predicting no change", "least_change_taken_as_resolved": "13%"}, "mean bond length": {"bar": "missed, with an error in a change of 2.7% among films, against a bar of 2% and 22% for predicting no change", "least_change_taken_as_resolved": "4%"}, "mean coordination number": {"bar": "missed, with an error in a change of 13% (15% among films), against a bar of 10% and 69% for predicting no change", "least_change_taken_as_resolved": "17%"}}, "failed": {"Tauc gap, between like materials": "an error in a change of 29%, against a bar of 9% and 24% for predicting no change"}}, "atoms_in_the_cell": {"Ga": 16, "Se": 67, "Si": 19}, "density_g_per_cm3": 3.767, "youngs_modulus_gpa": 14.523, "mean_coordination": 2.804, "mean_bond_length_angstrom": 2.345, "formation_energy_ev_per_atom": -0.435, "bulk_modulus_gpa": 12.281, "shear_modulus_gpa": 5.574, "failures": [], "structure_from_the_learned_potential": {"cubic_cell_side_angstrom": 14.375, "positions_angstrom": {"Ga": [[7.038, 0.451, 4.831], [0.972, 12.819, 7.788], [5.421, 3.153, 11.924], [3.641, 6.907, 1.521], [8.646, 3.725, 5.36], [2.28, 11.863, 1.48], [6.187, 0.037, 7.955], [13.148, 9.004, 11.95], [14.064, 13.56, 1.529], [0.885, 5.073, 2.782], [8.928, 7.155, 3.143], [13.329, 2.425, 1.388], [1.388, 14.369, 4.23], [6.14, 8.796, 10.378], [10.485, 9.721, 5.58], [6.1, 8.961, 1.166]], "Se": [[11.259, 10.377, 3.428], [12.616, 4.652, 12.104], [9.302, 13.819, 9.558], [3.432, 4.747, 12.505], [8.701, 7.943, 5.491], [7.152, 12.999, 6.334], [9.247, 5.379, 13.609], [1.19, 3.241, 1.404], [7.153, 10.724, 9.037], [5.132, 1.561, 6.192], [9.055, 1.63, 4.472], [9.689, 7.876, 9.403], [5.953, 14.274, 2.716], [7.708, 1.169, 9.428], [7.168, 4.303, 10.868], [5.335, 7.877, 3.315], [13.942, 4.998, 4.752], [2.534, 11.897, 13.503], [14.244, 11.146, 1.406], [11.146, 8.16, 12.989], [11.248, 6.663, 3.286], [13.341, 13.829, 3.94], [1.499, 0.465, 8.959], [7.532, 8.211, 12.217], [6.486, 12.754, 11.853], [4.54, 8.037, 14.034], [0.794, 9.61, 5.45], [12.649, 0.451, 0.229], [4.28, 13.188, 8.86], [9.952, 11.119, 11.665], [13.111, 2.842, 7.369], [0.665, 8.527, 13.36], [2.922, 6.524, 11.02], [7.414, 4.369, 7.266], [5.913, 7.253, 8.549], [7.496, 10.964, 3.945], [1.513, 7.27, 2.463], [3.666, 10.738, 3.019], [13.512, 7.769, 9.885], [12.089, 10.798, 8.496], [3.904, 4.071, 8.471], [11.601, 4.013, 1.323], [5.787, 11.274, 0.623], [3.969, 1.479, 11.128], [0.782, 1.734, 12.72], [13.412, 11.429, 11.991], [12.344, 1.27, 10.297], [2.051, 14.258, 1.918], [4.339, 5.2, 5.209], [1.26, 10.747, 8.963], [1.825, 2.084, 5.228], [0.875, 3.782, 9.927], [12.647, 1.718, 3.82], [4.113, 9.959, 10.861], [13.099, 13.517, 7.24], [9.9, 2.057, 12.728], [10.123, 11.322, 7.276], [8.61, 8.663, 1.283], [9.155, 12.502, 1.269], [4.149, 9.896, 6.521], [10.634, 4.658, 6.423], [4.542, 4.665, 1.614], [2.017, 7.113, 7.834], [7.853, 4.961, 3.174], [12.183, 8.042, 6.487], [2.537, 12.965, 5.793], [6.496, 2.529, 13.945]], "Si": [[9.227, 10.635, 2.521], [10.973, 3.895, 13.535], [2.683, 10.782, 5.026], [2.272, 2.906, 11.499], [14.109, 2.832, 5.341], [9.588, 8.848, 11.515], [10.663, 6.624, 5.447], [13.695, 2.802, 11.315], [8.236, 12.099, 10.594], [7.011, 12.384, 2.169], [2.09, 9.36, 7.359], [13.724, 0.917, 8.476], [11.759, 8.569, 8.78], [5.621, 5.581, 3.333], [3.909, 6.321, 8.927], [8.142, 3.554, 12.796], [0.572, 10.773, 13.488], [5.348, 3.81, 6.699], [5.323, 11.724, 10.164]]}}, "structure_relaxed_by_dft": {"cubic_cell_side_angstrom": 14.517, "positions_angstrom": {"Ga": [[7.075, 0.448, 4.938], [1.009, 12.992, 7.813], [5.441, 3.426, 12.132], [3.698, 6.963, 1.599], [8.699, 3.748, 5.448], [2.226, 11.908, 1.521], [6.237, 0.117, 8.087], [13.239, 9.067, 12.03], [14.182, 13.698, 1.502], [0.897, 5.128, 2.775], [9.031, 7.177, 3.224], [13.446, 2.45, 1.383], [1.373, 14.473, 4.199], [6.196, 8.923, 10.448], [10.599, 9.704, 5.662], [6.203, 8.984, 1.254]], "Se": [[11.349, 10.382, 3.505], [12.805, 4.677, 12.186], [9.367, 13.968, 9.521], [3.407, 4.889, 12.642], [8.773, 7.956, 5.572], [7.165, 13.164, 6.479], [9.441, 5.541, 13.62], [1.159, 3.325, 1.342], [7.208, 10.844, 9.069], [5.159, 1.59, 6.3], [9.09, 1.634, 4.586], [9.767, 7.947, 9.48], [6.003, 14.31, 2.831], [7.764, 1.172, 9.635], [7.203, 4.409, 10.908], [5.367, 7.932, 3.392], [14.119, 5.035, 4.757], [2.566, 11.695, 13.705], [14.311, 11.254, 1.435], [11.183, 8.359, 13.096], [11.328, 6.614, 3.382], [13.466, 13.98, 3.92], [1.586, 0.494, 8.98], [7.598, 8.391, 12.312], [6.6, 12.89, 11.891], [4.788, 7.884, 14.226], [0.806, 9.744, 5.559], [12.784, 0.483, 0.206], [4.337, 13.373, 8.979], [10.052, 11.242, 11.64], [13.375, 2.9, 7.4], [0.485, 8.488, 13.559], [2.918, 6.633, 11.067], [7.454, 4.425, 7.339], [5.956, 7.371, 8.627], [7.557, 11.001, 4.086], [1.553, 7.337, 2.476], [3.632, 10.776, 3.049], [13.597, 7.822, 9.991], [12.194, 10.855, 8.579], [3.929, 4.172, 8.538], [11.667, 4.015, 1.239], [5.875, 11.3, 0.707], [4.111, 1.625, 11.34], [0.83, 1.784, 12.845], [13.573, 11.477, 12.14], [12.587, 1.286, 10.352], [2.052, 14.319, 1.871], [4.385, 5.221, 5.269], [1.305, 10.928, 9.031], [1.843, 2.077, 5.133], [0.942, 3.841, 10.04], [12.784, 1.745, 3.825], [4.178, 10.102, 10.93], [13.255, 13.677, 7.324], [9.956, 2.202, 12.688], [10.262, 11.369, 7.312], [8.701, 8.706, 1.379], [9.211, 12.545, 1.406], [4.186, 10.058, 6.576], [10.714, 4.631, 6.499], [4.512, 4.658, 1.778], [2.061, 7.274, 7.941], [7.904, 4.995, 3.246], [12.273, 8.046, 6.585], [2.562, 13.108, 5.788], [6.633, 2.929, 14.154]], "Si": [[9.295, 10.668, 2.655], [11.119, 3.969, 13.572], [2.698, 10.901, 5.073], [2.33, 2.977, 11.641], [14.282, 2.857, 5.322], [9.648, 8.963, 11.554], [10.73, 6.609, 5.55], [13.902, 2.834, 11.395], [8.326, 12.233, 10.585], [7.064, 12.412, 2.303], [2.135, 9.521, 7.45], [13.951, 0.954, 8.494], [11.854, 8.622, 8.868], [5.694, 5.642, 3.425], [3.949, 6.433, 9.003], [8.261, 3.754, 12.808], [0.512, 10.737, 13.691], [5.39, 3.844, 6.789], [5.398, 11.856, 10.218]]}}, "run_times": ["melt and quench on a learned NEP in LAMMPS, and an anneal on PET-MAD-S 1.6, 6 runs (98 to 102 atoms): 756 to 1,371 s each on 4 vCPUs (AMD EPYC, Intel Xeon).", "r²SCAN+rVV10 relaxation in VASP, 6 runs (98 to 102 atoms): 513 to 2,864 s each on 16 vCPUs (AMD EPYC, Intel Xeon).", "r²SCAN response to a field in VASP (98 atoms): 2,482 s on 16 vCPUs (AMD EPYC).", "r²SCAN+rVV10 force constants in VASP (98 atoms): 742 s on 16 vCPUs (AMD EPYC).", "r²SCAN+rVV10 elastic constants in VASP, 6 runs (98 to 102 atoms): 759 to 1,502 s each on 16 vCPUs (AMD EPYC, Intel Xeon).", "HSE06 levels in VASP, 4 runs (98 to 102 atoms): 197 to 1,757 s each on 16 vCPUs (AMD EPYC, Intel Xeon).", "r²SCAN optical spectrum in VASP, 4 runs (98 to 102 atoms): 430 to 1,277 s each on 16 vCPUs (AMD EPYC, Intel Xeon).", "r²SCAN response to a field in VASP, with no result, 3 runs: 95 to 326 s each on 16 vCPUs (AMD EPYC, Intel Xeon)."]}